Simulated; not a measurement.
{"material": "amorphous Ta₀.₆Ti₀.₄O₁.₉₇N₀.₂₂ on 4H-SiC", "family": "amorphous insulators on GaN and silicon carbide", "design": {"channel": "4H-SiC", "host": "Ta", "guest": "Ti", "share": 0.4, "nitrogen": 0.1}, "what": "one cell of amorphous Ta₀.₆Ti₀.₄O₁.₉₇N₀.₂₂", "formula": "Ta19Ti13N7O63", "method": "Quenched from the melt with the learned potential PET-MAD, which also gave the vibrations, and relaxed with its cell in r²SCAN (our DFT code). The gap with vibrations is from one snapshot, so its difference from the gap at rest is noisy. A gap is at Γ. It passes over one filled level for every 20 anions, and up to as many empty ones that are spread over fewer than ten atoms. The optical permittivity is from r²SCAN in VASP.", "check_against_measurements": {"summary": "Barriers for holes were compared with 18 photoemission values from three groups, mostly of simple oxides on GaN. A change of insulator within one group's values was 0.63 eV off, against 1.03 eV for predicting no change, but among the metal oxides alone it was hardly better than predicting no change. Barriers for electrons failed the same check (1.6 eV off, no better than no change), and oxynitrides, the interface's own dipole and the other properties are unchecked.", "properties": {"barrier for holes": {"bar": "missed, with an error in a change of 0.63 eV, where 0.5 was allowed and predicting no change gives 1.03", "least_change_taken_as_resolved": "0.65 eV"}}, "failed": {"barrier for electrons": "an error in a change of 1.63 eV, against a bar of 0.50 and 1.60 for predicting no change"}}, "caveats": ["The hybrid's gaps of these glasses can miss those of real films by about 2 eV either way. Silica's is 9.9 eV against a measured 8.9 (Afanas'ev and Stesmans, 2000), and MgO's barriers on GaN are 2.3 eV for holes and 0.1 for electrons, against a measured 1.2 and 2.8 (Supardan and colleagues, 2019)."], "caution": "Some of these results are doubtful; see the notes after them.", "quench_ps": 14.4, "partly_crystallised": false, "density_g_cm3": 5.96, "optical_permittivity_zz": 4.525, "gap_ev": {"r2scan": 3.317, "hse06": 4.399, "dielectric_dependent_pbe0": 4.897, "dielectric_dependent_pbe0_with_vibrations": 4.714}, "cations": {"Ta": {"anions_around": 5.421, "median_bond_angstrom": 1.961}, "Ti": {"anions_around": 5.077, "median_bond_angstrom": 1.905}}, "largest_force_left_ev_angstrom": 0.018, "structure_from_learned_potential": {"lattice_angstrom": [[11.254, 0.0, 0.0], [0.0, 11.254, 0.0], [0.0, 0.0, 11.254]], "sites_fractional": [["Ta", 0.4741, 0.255, 0.6047], ["O", 0.4595, 0.8222, 0.7174], ["Ti", 0.1038, 0.6307, 0.4329], ["O", 0.1785, 0.4915, 0.5155], ["Ti", 0.218, 0.6566, 0.9971], ["O", 0.6313, 0.9583, 0.4819], ["O", 0.2774, 0.4025, 0.7433], ["Ta", 0.9835, 0.7722, 0.1864], ["O", 0.6089, 0.1523, 0.6343], ["O", 0.3242, 0.8957, 0.2891], ["N", 0.1218, 0.3182, 0.1641], ["Ta", 0.8325, 0.0624, 0.1629], ["O", 0.694, 0.0741, 0.2692], ["O", 0.528, 0.876, 0.9237], ["O", 0.8359, 0.7121, 0.1257], ["Ta", 0.869, 0.5731, 0.0304], ["Ti", 0.4254, 0.8124, 0.1836], ["Ti", 0.703, 0.0239, 0.6124], ["Ta", 0.2107, 0.0582, 0.6221], ["Ta", 0.1213, 0.9237, 0.9176], ["O", 0.7287, 0.6549, 0.4243], ["O", 0.3154, 0.5789, 0.8933], ["O", 0.7675, 0.2703, 0.386], ["O", 0.2167, 0.2946, 0.9534], ["O", 0.3111, 0.75, 0.0871], ["O", 0.5889, 0.3136, 0.1971], ["O", 0.171, 0.9708, 0.7494], ["O", 0.3702, 0.6116, 0.6461], ["O", 0.8662, 0.8363, 0.5286], ["Ta", 0.8151, 0.669, 0.5611], ["O", 0.3254, 0.3249, 0.5206], ["O", 0.8842, 0.547, 0.8691], ["Ti", 0.6193, 0.2354, 0.3297], ["Ta", 0.9502, 0.9397, 0.4267], ["O", 0.8629, 0.2913, 0.6231], ["O", 0.1684, 0.7663, 0.8868], ["O", 0.3643, 0.1379, 0.6547], ["Ta", 0.5761, 0.4773, 0.1369], ["Ta", 0.0737, 0.2013, 0.2806], ["O", 0.066, 0.881, 0.0805], ["Ta", 0.3134, 0.4476, 0.4018], ["O", 0.4906, 0.6211, 0.1843], ["N", 0.0977, 0.9907, 0.4999], ["Ta", 0.0608, 0.2436, 0.9958], ["O", 0.9999, 0.6189, 0.2866], ["O", 0.7917, 0.0916, 0.8406], ["N", 0.5744, 0.8072, 0.2752], ["O", 0.2897, 0.9838, 0.9479], ["Ti", 0.3609, 0.0694, 0.2353], ["Ti", 0.5862, 0.9643, 0.3296], ["O", 0.9335, 0.1002, 0.3349], ["O", 0.502, 0.3785, 0.7102], ["N", 0.2303, 0.7326, 0.4861], ["O", 0.9292, 0.4481, 0.1204], ["O", 0.4797, 0.102, 0.3411], ["Ti", 0.7031, 0.1981, 0.9124], ["O", 0.4471, 0.4124, 0.0376], ["O", 0.6943, 0.9243, 0.7388], ["O", 0.4442, 0.5449, 0.4086], ["Ti", 0.0801, 0.5097, 0.1783], ["Ta", 0.451, 0.0092, 0.9747], ["O", 0.5436, 0.6096, 0.8279], ["N", 0.4713, 0.9702, 0.1413], ["O", 0.1964, 0.5361, 0.3094], ["O", 0.077, 0.0938, 0.9359], ["O", 0.5447, 0.1377, 0.9188], ["O", 0.0355, 0.4267, 0.7056], ["O", 0.2078, 0.1076, 0.3026], ["Ti", 0.1662, 0.371, 0.6362], ["O", 0.9638, 0.8974, 0.8479], ["Ta", 0.605, 0.7632, 0.8005], ["Ta", 0.4048, 0.5153, 0.7716], ["O", 0.759, 0.1828, 0.0675], ["Ta", 0.5744, 0.6474, 0.3481], ["N", 0.0492, 0.6398, 0.0675], ["Ta", 0.8724, 0.4086, 0.7551], ["O", 0.2287, 0.5038, 0.0878], ["O", 0.9809, 0.1494, 0.1336], ["O", 0.3535, 0.1728, 0.112], ["Ti", 0.8122, 0.9248, 0.8755], ["O", 0.3413, 0.355, 0.2658], ["O", 0.9593, 0.3178, 0.8965], ["Ti", 0.2038, 0.8784, 0.4133], ["O", 0.8477, 0.0662, 0.539], ["O", 0.8743, 0.9061, 0.2568], ["O", 0.1341, 0.2062, 0.6334], ["N", 0.0597, 0.822, 0.3445], ["O", 0.3237, 0.9372, 0.538], ["O", 0.6519, 0.5083, 0.2848], ["O", 0.5413, 0.2996, 0.4548], ["Ta", 0.3014, 0.3451, 0.0926], ["O", 0.982, 0.6355, 0.5346], ["O", 0.5045, 0.7447, 0.4819], ["Ta", 0.3806, 0.7742, 0.5791], ["O", 0.8089, 0.5206, 0.6454], ["O", 0.735, 0.3356, 0.8347], ["O", 0.031, 0.2912, 0.4143], ["O", 0.7422, 0.7739, 0.8984], ["O", 0.7007, 0.5169, 0.0392], ["O", 0.69, 0.7172, 0.662], ["Ti", 0.8854, 0.2243, 0.4839], ["O", 0.8142, 0.9577, 0.0398]]}, "structure_after_r2scan": {"lattice_angstrom": [[11.183, -0.048, 0.068], [-0.048, 11.171, 0.12], [0.068, 0.12, 11.523]], "sites_fractional": [["Ta", 0.4741, 0.2547, 0.6059], ["O", 0.4606, 0.8268, 0.7078], ["Ti", 0.1043, 0.6304, 0.4266], ["O", 0.1783, 0.4893, 0.5137], ["Ti", 0.2216, 0.6542, 0.9965], ["O", 0.6292, 0.9583, 0.4869], ["O", 0.2783, 0.3944, 0.7413], ["Ta", 0.9841, 0.7739, 0.1849], ["O", 0.6108, 0.1538, 0.636], ["O", 0.3271, 0.8909, 0.2863], ["N", 0.1198, 0.316, 0.1639], ["Ta", 0.8306, 0.0615, 0.1633], ["O", 0.6945, 0.0736, 0.2735], ["O", 0.5247, 0.8909, 0.9088], ["O", 0.8388, 0.7143, 0.1223], ["Ta", 0.8754, 0.5766, 0.0281], ["Ti", 0.4276, 0.8093, 0.1818], ["Ti", 0.7043, 0.0255, 0.6111], ["Ta", 0.2077, 0.0553, 0.6192], ["Ta", 0.1208, 0.9243, 0.9155], ["O", 0.7233, 0.6515, 0.433], ["O", 0.3094, 0.5659, 0.8936], ["O", 0.7686, 0.2718, 0.3923], ["O", 0.2186, 0.2985, 0.9607], ["O", 0.318, 0.746, 0.0827], ["O", 0.594, 0.3163, 0.2043], ["O", 0.1642, 0.9695, 0.7469], ["O", 0.3597, 0.6142, 0.6516], ["O", 0.8634, 0.8384, 0.5257], ["Ta", 0.8135, 0.671, 0.562], ["O", 0.3244, 0.323, 0.5236], ["O", 0.8897, 0.5477, 0.8706], ["Ti", 0.6229, 0.2339, 0.333], ["Ta", 0.9504, 0.94, 0.422], ["O", 0.8678, 0.2978, 0.6231], ["O", 0.1747, 0.768, 0.8889], ["O", 0.3636, 0.1332, 0.6522], ["Ta", 0.5815, 0.4808, 0.141], ["Ta", 0.0744, 0.1954, 0.2796], ["O", 0.0684, 0.8814, 0.0776], ["Ta", 0.3098, 0.4402, 0.4009], ["O", 0.4939, 0.624, 0.1876], ["N", 0.0955, 0.9924, 0.496], ["Ta", 0.0606, 0.2427, 0.9974], ["O", 0.0017, 0.6209, 0.2803], ["O", 0.7902, 0.0937, 0.8536], ["N", 0.5742, 0.8084, 0.2788], ["O", 0.2858, 0.9894, 0.9438], ["Ti", 0.3643, 0.0652, 0.2293], ["Ti", 0.5864, 0.9617, 0.3385], ["O", 0.9295, 0.0995, 0.3319], ["O", 0.5031, 0.3822, 0.704], ["N", 0.2304, 0.7321, 0.4807], ["O", 0.928, 0.4488, 0.1192], ["O", 0.4788, 0.097, 0.3363], ["Ti", 0.7044, 0.2033, 0.9199], ["O", 0.4502, 0.4145, 0.0501], ["O", 0.7018, 0.9297, 0.7392], ["O", 0.4414, 0.5396, 0.405], ["Ti", 0.0798, 0.5076, 0.1772], ["Ta", 0.4475, 0.0174, 0.9714], ["O", 0.5365, 0.6148, 0.824], ["N", 0.4687, 0.9664, 0.1317], ["O", 0.191, 0.5284, 0.311], ["O", 0.0748, 0.0954, 0.9333], ["O", 0.5442, 0.1501, 0.9227], ["O", 0.04, 0.4286, 0.7094], ["O", 0.2078, 0.097, 0.2948], ["Ti", 0.1675, 0.3699, 0.6359], ["O", 0.9599, 0.8934, 0.8561], ["Ta", 0.6009, 0.7697, 0.7954], ["Ta", 0.402, 0.5136, 0.7708], ["O", 0.7602, 0.1859, 0.0726], ["Ta", 0.5735, 0.6457, 0.3495], ["N", 0.0513, 0.6393, 0.0654], ["Ta", 0.8761, 0.4127, 0.7583], ["O", 0.2319, 0.5049, 0.0957], ["O", 0.9846, 0.1425, 0.1341], ["O", 0.3579, 0.1714, 0.1071], ["Ti", 0.8079, 0.9254, 0.8831], ["O", 0.3363, 0.3459, 0.2696], ["O", 0.9599, 0.318, 0.8996], ["Ti", 0.2041, 0.8809, 0.4086], ["O", 0.8495, 0.0703, 0.5396], ["O", 0.8753, 0.9038, 0.2562], ["O", 0.1318, 0.2044, 0.6291], ["N", 0.0608, 0.824, 0.3422], ["O", 0.3198, 0.9366, 0.535], ["O", 0.6585, 0.5139, 0.2841], ["O", 0.5379, 0.2911, 0.4547], ["Ta", 0.3016, 0.3433, 0.0987], ["O", 0.9781, 0.6328, 0.5228], ["O", 0.502, 0.7399, 0.4823], ["Ta", 0.378, 0.7732, 0.5768], ["O", 0.8101, 0.5247, 0.6529], ["O", 0.7372, 0.3381, 0.8347], ["O", 0.0366, 0.2848, 0.4113], ["O", 0.7318, 0.7757, 0.9013], ["O", 0.7041, 0.5196, 0.0401], ["O", 0.6916, 0.7214, 0.6644], ["Ti", 0.8887, 0.2296, 0.4888], ["O", 0.8103, 0.9569, 0.0447]]}, "notes_on_the_results": {"known_limit": "Against 12 measured cases on GaN and SiC, ten of this method's conduction edges were within about 0.8 eV, as often high as low. MgO's was about 3 eV too low, and that of an oxide of Al and Ti 1.5 eV too high. So a change in the barrier for electrons between insulators was no better than predicting none. "}, "run_times": ["r²SCAN and HSE06 on the channel's crystal in our DFT code (8 atoms): 8 s on 16 vCPUs (Intel Xeon).", "melt, quench and vibrations of the glass with PET-MAD, 6 runs (102 atoms): 903 to 2,174 s each on 4 vCPUs (AMD EPYC, Intel Xeon).", "r²SCAN relaxation of the glass in our DFT code, 6 runs (102 atoms): 172 to 841 s each on 16 vCPUs (AMD EPYC, Intel Xeon).", "levels of the glass in our DFT code, once with HSE06 and twice with dielectric-dependent PBE0, 6 runs (102 atoms): 287 to 978 s each on 16 vCPUs (AMD EPYC, Intel Xeon).", "melt and quench of the insulator on the channel with PET-MAD, 10 runs (275 atoms): 921 to 2,234 s each on 16 vCPUs (AMD EPYC, Intel Xeon).", "r²SCAN relaxation of the stack in our DFT code, 10 runs (371 atoms): 203 to 427 s each on 16 vCPUs (AMD EPYC, Intel Xeon)."]}